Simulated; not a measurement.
{"title": "Dissociative adsorption, on bare Rh(111): Pt(MeCp)Me₃ dissociates at its bond to Me", "sort": "dissociative adsorption", "process": "Steps of this sort occur in chemical vapour and atomic layer deposition. These molecules and this surface are one of many combinations that were calculated for comparison, and need not be a working process.", "equation": "Pt(MeCp)Me₃ → Pt(MeCp)Me₂* + Me*", "notation": "A star marks what is bound to the surface. MeCp is methylcyclopentadienyl and Me is methyl.", "surface": "bare Rh(111)", "molecules": ["Pt(MeCp)Me₃, trimethyl(methylcyclopentadienyl)platinum"], "series": [{"series": "on several surfaces: Pt(MeCp)Me₃ dissociates at its bond to Me", "what_changes": "the surface", "here": "bare Rh(111)"}], "method": {"slab": "The slab was cut from the bulk crystal, with 4 atomic layers. The lowest 2 are held at the bulk's places. The cell has r²SCAN+rVV10's own lattice constants. For this record DFT relaxed all but the 32 held atoms of the slab's 64 (Rh₆₄), in a periodic cell of 10.71 by 10.71 Å at 120° (0.99 nm²) that is 25 Å high.", "dft": "Plane-wave PAW DFT in our DFT code, with a cutoff of 570 eV (around which the plane waves fade out), a 3×3 mesh of k-points centred on Γ, Gaussian smearing of 0.2 eV and a dipole correction. Each gas is one molecule in a box, at the same cutoff. Structures were converged on r²SCAN+rVV10's own forces, to 0.03 eV/Å unless a doubt says otherwise, by our optimiser, in which a learned potential only chooses the next point. Each energy is then a single point with a search for lower electronic states, magnetic ones included. That search keeps the metal's magnetic order. The values in rev-vdW-DF2 and RPBE are such single points on r²SCAN+rVV10's structures, and not those methods' own minima or saddles. RPBE has no dispersion term, so can put a state that dispersion binds, as it does a large adsorbed molecule, far too high.", "search": "Paths were searched with the potential PET-MAD (PET-MAD-S 1.6, learned from r²SCAN without spin), with D3(BJ) added. From 6 choices of reacting atoms it relaxed 224 poses with the bonds half made, tried to climb from 32 of them to saddles, and drove the bonds from 20 other starts, and found 16 paths, repeats included. The choices were of these sorts: over one Rh atom; with the molecule's Pt brought to a Rh atom bonded to nine Rh, and its C to a Rh atom bonded to nine Rh; with only the ligand brought to a Rh atom bonded to nine Rh. A second learned potential made 188 further searches for saddles and relaxed 200 poses of the adsorbed gas. The path that is given began as the second potential's proposal. 3 of the lowest paths were then tried in DFT. The record gives one that runs downhill from the gas if there is one, and otherwise the lowest, preferring those without side reactions. Each saddle has a negative curvature in DFT, and was followed down on both sides. A lower path, or another reaction altogether, may exist. Any barrier between the gas and the path's start wasn't searched for in DFT.", "zero_point_terms": "They are harmonic, from the vibrations of 6 atoms at and around the reacting bonds, with all the others held. Each is for r²SCAN+rVV10's own states, and needn't suit a method whose value is between others. None is given for a value whose free molecule isn't wholly among those atoms."}, "known_errors": ["This sort of step missed our check against measurements. Against 10 barriers from the gas to the dissociation of H₂, CH₄ and NH₃ on elemental metals, derived from experiments, r²SCAN+rVV10 was off by 0.34 eV on average (55% of their mean size), and too low in 9. Of 24 differences over 0.3 eV between those cases, r²SCAN+rVV10 had the right sign in 24, and was off by 0.26 eV (35%) on average. Most of the references are for a rigid face, where ours relaxes. That of H₂ on Ru is on the way in from the gas, where ours is a later saddle. No precursor was checked.", "In 97 random steps of this kind, searched with one potential, a second search with twice the tries found a path more than 0.1 eV lower, or one with no barrier, in 16, where barriers averaged 0.9 eV. Three slower ones hadn't ended, and neither search can find a mechanism that wasn't among its routes.", "On our structures, mostly of non-metals, VASP's single points repeated 133 of r²SCAN+rVV10's barriers to 0.008 eV on average (1% of their mean size), and 159 reaction energies to 0.012 eV (1%). A finer k-mesh moved such values by under 0.01 eV on average (under 1%), and by 0.17 eV at most.", "Energies are electronic ones, extrapolated to no smearing, with no zero-point, thermal or entropy terms and no spin–orbit coupling. They hold for this slab and coverage, and the slab's size wasn't varied for this case."], "doubts": ["Some of these results are doubtful; see the notes after them."], "reacting_bonds": {"site_and_mechanism": "with only the ligand brought to a Rh atom bonded to nine Rh", "bonds_to_break": ["Pt65–C79"], "pairs_that_the_search_drew_together": ["C79–Rh55"]}, "outcome": "One saddle was found on the path.", "values": [{"quantity": "barrier", "definition": "The energy of the saddle less that of the path's start.", "eV": {"r²SCAN+rVV10": 0.62, "rev-vdW-DF2": 0.57, "RPBE": 0.74}, "agreement": "The slab's 2 methods with dispersion span 0.05 eV, or 8% of r²SCAN+rVV10's value.", "zero_point_term_to_add_eV": {"r²SCAN+rVV10": -0.1}}, {"quantity": "saddle's energy from the gas", "definition": "The energy of the saddle less that of the reactants apart. It's negative where the saddle lies below the gas's level.", "eV": {"r²SCAN+rVV10": -0.62, "rev-vdW-DF2": -0.32, "RPBE": 1.34}, "agreement": "The slab's 2 methods with dispersion agree on the sign, and span 0.30 eV, or 48% of r²SCAN+rVV10's value. RPBE, without dispersion, has the opposite sign to r²SCAN+rVV10."}, {"quantity": "reverse barrier", "definition": "The energy of the saddle less that of the path's end.", "eV": {"r²SCAN+rVV10": 0.25, "rev-vdW-DF2": 0.17, "RPBE": 0.22}, "agreement": "The slab's 2 methods with dispersion span 0.08 eV, or 32% of r²SCAN+rVV10's value.", "zero_point_term_to_add_eV": {"r²SCAN+rVV10": -0.01}}, {"quantity": "largest rise", "definition": "Each method's own largest rise from one state to a later one, between the reactants and the products, among the states that it calculated. In r²SCAN+rVV10 it's from the path's start to the saddle.", "eV": {"r²SCAN+rVV10": 0.62, "rev-vdW-DF2": 0.57, "RPBE": 1.34}, "agreement": "The slab's 2 methods with dispersion span 0.05 eV, or 8% of r²SCAN+rVV10's value.", "zero_point_term_to_add_eV": {"r²SCAN+rVV10": -0.1}}, {"quantity": "adsorption energy", "definition": "The energy of the path's start less that of the reactants apart. It's negative where the gas binds, before it reacts. Only places near the reacting sites were searched.", "eV": {"r²SCAN+rVV10": -1.23, "rev-vdW-DF2": -0.89, "RPBE": 0.6}, "agreement": "The slab's 2 methods with dispersion agree on the sign, and span 0.34 eV, or 28% of r²SCAN+rVV10's value. RPBE, without dispersion, has the opposite sign to r²SCAN+rVV10."}, {"quantity": "reaction energy", "definition": "The energy of the path's end less that of the reactants apart. It's negative where the step releases energy. The product is the minimum in which this path ends, and may not be the lowest.", "eV": {"r²SCAN+rVV10": -0.86, "rev-vdW-DF2": -0.49, "RPBE": 1.12}, "agreement": "The slab's 2 methods with dispersion agree on the sign, and span 0.37 eV, or 43% of r²SCAN+rVV10's value. RPBE, without dispersion, has the opposite sign to r²SCAN+rVV10."}], "rate_constants": {"about": "log₁₀ of rates in s⁻¹ over one saddle at one site, by harmonic transition-state theory. Each takes its method's energies, and r²SCAN+rVV10's quantum vibrations of the atoms that the zero-point terms cover, with those under 50 cm⁻¹ raised to that. The spread is that of the methods with dispersion. It isn't the whole error, since tunnelling, other paths, anharmonic motion and the other atoms' entropy are left out. None is given where a barrier is too low for the theory, or from a molecule that the method binds by under 3kT. They haven't been checked against measurements, and aren't rates of growth or etching.", "tables": [{"of": "From the path's start over the saddle. The molecule can desorb instead, so this doesn't rank gases by how readily they react.", "rates": [{"celsius": 100, "log10_per_second": {"r²SCAN+rVV10": 5.5, "rev-vdW-DF2": 6.0, "RPBE": null}, "spread_in_decades": 0.5}, {"celsius": 200, "log10_per_second": {"r²SCAN+rVV10": 7.0, "rev-vdW-DF2": 7.5, "RPBE": null}, "spread_in_decades": 0.5}, {"celsius": 300, "log10_per_second": {"r²SCAN+rVV10": 8.0, "rev-vdW-DF2": 8.4, "RPBE": null}, "spread_in_decades": 0.4}, {"celsius": 400, "log10_per_second": {"r²SCAN+rVV10": 8.7, "rev-vdW-DF2": 9.0, "RPBE": null}, "spread_in_decades": 0.3}]}, {"of": "Backwards from the path's end over the saddle.", "rates": [{"celsius": 100, "log10_per_second": {"r²SCAN+rVV10": 9.2, "rev-vdW-DF2": 10.3, "RPBE": 9.5}, "spread_in_decades": 1.1}, {"celsius": 200, "log10_per_second": {"r²SCAN+rVV10": 9.9, "rev-vdW-DF2": 10.7, "RPBE": 10.1}, "spread_in_decades": 0.8}, {"celsius": 300, "log10_per_second": {"r²SCAN+rVV10": 10.3, "rev-vdW-DF2": 11.0, "RPBE": 10.5}, "spread_in_decades": 0.7}, {"celsius": 400, "log10_per_second": {"r²SCAN+rVV10": 10.6, "rev-vdW-DF2": 11.2, "RPBE": 10.8}, "spread_in_decades": 0.6}]}]}, "notes": ["In rev-vdW-DF2 the atoms' moments differ much from r²SCAN+rVV10's in the surface before the step, the path's start, the saddle and the path's end.", "In RPBE the atoms' moments differ much from r²SCAN+rVV10's in the surface before the step, the path's start, the saddle and the path's end."], "states": {"about": "All of these are r²SCAN+rVV10's, unless a key names another method. An atom's number is its place in the cell, and a bonded neighbour is any atom within about 1.3 times the sum of the covalent radii, which at a saddle can be a mere contact. Energies count from the surface before the step, with any arriving gas far away. An imaginary wavenumber is from DFT's curvature along a direction that the optimiser's model gave, so its size is a lower limit. Stiff vibrations are the harmonic ones above 1300 cm⁻¹, of the atoms around the reacting bonds alone. Atoms' moments are Hirshfeld's. Where a molecule has no bound empty level, its LUMO is a state of its box. A d band's centre is taken from 10 eV below the Fermi level to 5 eV above. The dipole is the whole cell's, and is positive where its positive end is on top.", "in_order": [{"state": "the surface before the step", "is": "a minimum", "bonded_neighbours_Å": {"Rh55": "9 Rh at 2.66 to 2.68"}, "bader_charges_e": {"Rh55": -0.05}, "moments_muB": {"cell": 0.5, "Rh55": -0.46}, "work_function_eV": 5.22, "d_band_centres_from_the_fermi_level_eV": {"Rh55": -1.95}, "cell's_moment_by_method_muB": {"r²SCAN+rVV10": 0.5, "rev-vdW-DF2": 0.0, "RPBE": 0.0}, "dipole_e_Å": 0.01}, {"state": "the arriving gas", "is": "a molecule of PtC₉H₁₆", "lengths_Å": {"Pt65–C79": 2.06}, "stiff_vibrations_per_cm": [1455, 1467, 3013, 3096, 3114], "bonded_neighbours_Å": {"Pt65": "8 C at 2.06 to 2.35", "C79": "H81 1.09, H82 1.09, H80 1.09, Pt65 2.06"}, "bader_charges_e": {"Pt65": 0.55, "C79": -0.07}, "homo_lumo_gap_eV": {"r²SCAN+rVV10": 4.37}}, {"state": "the path's start", "is": "a minimum", "energy_eV": -1.23, "lengths_Å": {"Pt65–C79": 2.05, "C79–Rh55": 2.81}, "stiff_vibrations_per_cm": [1417, 1424, 2617, 3027, 3091], "bonded_neighbours_Å": {"Rh55": "H80 1.99, 9 Rh at 2.67 to 2.71", "Pt65": "8 C at 2.05 to 2.34", "C79": "H81 1.09, H82 1.09, H80 1.12, Pt65 2.05"}, "bader_charges_e": {"Rh55": 0.0, "Pt65": 0.57, "C79": -0.12, "sum over the atoms from the gas": 0.07}, "moments_muB": {"cell": 0.7, "Rh55": -0.33, "Pt65": -0.01, "C79": -0.01}, "work_function_eV": 3.96, "dipole_e_Å": 0.7, "other_bonds_since_the_reactants": "Rh55–H80 and Rh60–H84 formed"}, {"state": "the saddle", "is": "a saddle", "energy_eV": -0.62, "lengths_Å": {"Pt65–C79": 2.57, "C79–Rh55": 2.21}, "imaginary_wavenumber_per_cm": 131, "stiff_vibrations_per_cm": [1327, 2266, 2790, 2976], "bonded_neighbours_Å": {"Rh55": "H80 1.91, C79 2.21, 9 Rh at 2.64 to 2.72", "Pt65": "C83 2.06, C87 2.07, C71 2.22, C70 2.26, C66 2.32, C69 2.36, C67 2.42", "C79": "H82 1.10, H81 1.11, H80 1.16, Rh55 2.21, Rh51 2.31, Rh50 2.42"}, "bader_charges_e": {"Rh55": 0.03, "Pt65": 0.49, "C79": -0.35, "sum over the atoms from the gas": 0.03}, "moments_muB": {"cell": 0.82, "Rh55": -0.19, "Pt65": -0.02, "C79": -0.01}, "work_function_eV": 3.53, "dipole_e_Å": 0.94, "other_bonds_since_the_reactants": "Rh50–C79, Rh51–C79 and Rh55–H80 formed"}, {"state": "the path's end", "is": "a minimum", "energy_eV": -0.86, "lengths_Å": {"Pt65–C79": 3.7, "C79–Rh55": 2.27}, "stiff_vibrations_per_cm": [1304, 1317, 2740, 2794, 2822], "bonded_neighbours_Å": {"Rh55": "C79 2.27, 9 Rh at 2.65 to 2.72", "Pt65": "C83 2.02, C87 2.05, C71 2.27, C66 2.30, C70 2.31, C69 2.36, C67 2.38", "C79": "H82 1.12, H80 1.12, H81 1.12, Rh50 2.23, Rh51 2.26, Rh55 2.27"}, "bader_charges_e": {"Rh55": 0.06, "Pt65": 0.42, "C79": -0.37, "sum over the atoms from the gas": -0.2}, "moments_muB": {"cell": 1.82, "Rh55": -0.24, "Pt65": 0.4, "C79": 0.0}, "work_function_eV": 3.97, "dipole_e_Å": 0.69, "other_bonds_since_the_reactants": "Rh50–C79, Rh51–C79 and Rh56–H86 formed"}]}, "structures": {"about": "Positions in Å of the reacting groups and the atoms that hold them, with the vacuum along +z. The slab is periodic in its plane, so two bonded atoms may be printed a cell apart. The minima and saddles are r²SCAN+rVV10's.", "the path's start": "Rh50 4.01 -0.78 12.49; Rh51 2.66 1.55 12.50; Rh55 5.34 1.54 12.53; Rh56 4.00 3.88 12.49; Rh60 6.70 3.88 12.54; Pt65 6.71 2.30 16.49; C66 7.57 0.81 18.01; C67 7.84 0.26 16.72; C68 7.32 -1.02 16.18; C69 8.70 1.17 16.04; C70 8.98 2.26 16.92; C71 8.29 2.04 18.14; H72 6.96 0.35 18.77; H73 7.15 -0.95 15.09; H74 6.39 -1.32 16.66; H75 8.05 -1.82 16.32; H76 9.10 1.04 15.04; H77 9.61 3.12 16.69; H78 8.31 2.69 19.00; C79 5.19 1.56 15.33; H80 5.72 1.13 14.44; H81 4.46 2.32 15.04; H82 4.67 0.72 15.81; C83 6.62 3.96 15.28; H84 7.29 3.69 14.42; H85 7.07 4.85 15.74; H86 5.60 4.19 14.98; C87 5.21 3.26 17.56; H88 5.65 4.09 18.11; H89 4.43 3.63 16.90; H90 4.77 2.54 18.26", "the saddle": "Rh50 4.02 -0.80 12.52; Rh51 2.65 1.56 12.53; Rh55 5.37 1.55 12.53; Rh56 4.01 3.91 12.51; Rh60 6.71 3.87 12.50; Pt65 4.91 1.93 16.44; C66 5.94 0.46 17.91; C67 6.67 0.29 16.71; C68 6.81 -0.95 15.91; C69 7.24 1.57 16.36; C70 6.90 2.50 17.36; C71 6.07 1.83 18.33; H72 5.40 -0.32 18.43; H73 6.53 -0.79 14.86; H74 6.18 -1.76 16.30; H75 7.85 -1.29 15.89; H76 7.83 1.77 15.47; H77 7.18 3.54 17.39; H78 5.68 2.26 19.24; C79 4.09 0.92 14.23; H80 5.04 1.57 14.41; H81 3.15 1.44 14.51; H82 4.15 -0.08 14.68; C83 4.38 3.75 15.64; H84 5.29 4.26 15.29; H85 3.85 4.38 16.35; H86 3.71 3.59 14.78; C87 2.92 1.78 16.99; H88 2.81 2.15 18.00; H89 2.28 2.36 16.32; H90 2.62 0.73 16.95", "the path's end": "Rh50 4.02 -0.79 12.54; Rh51 2.66 1.55 12.53; Rh55 5.37 1.55 12.53; Rh56 4.02 3.90 12.54; Rh60 6.71 3.87 12.49; Pt65 5.40 3.21 16.53; C66 6.91 2.20 17.94; C67 7.35 1.85 16.64; C68 7.47 0.48 16.08; C69 7.69 3.07 15.96; C70 7.49 4.15 16.85; C71 7.00 3.61 18.09; H72 6.58 1.50 18.70; H73 7.23 0.46 15.00; H74 6.83 -0.23 16.59; H75 8.51 0.12 16.16; H76 8.05 3.14 14.94; H77 7.66 5.19 16.63; H78 6.75 4.18 18.97; C79 4.01 0.74 14.16; H80 4.87 1.29 14.61; H81 3.10 1.23 14.56; H82 4.02 -0.29 14.60; C83 4.34 4.37 15.25; H84 4.96 5.18 14.84; H85 3.40 4.77 15.62; H86 4.05 3.62 14.44; C87 3.59 2.55 17.21; H88 3.31 3.13 18.09; H89 2.79 2.65 16.47; H90 3.67 1.49 17.50"}, "notes_on_the_results": {"doubts": ["In r²SCAN+rVV10 this slab is slightly lower with weak magnetic moments, which are probably an artefact of the functional.", "Another proposed path, which might be lower, came to nothing in DFT. It reacted in another way first.", "One of the potential's lowest adsorbed complexes reacted as DFT relaxed it, by this step or another, so there may be a way with no barrier, or a deeper well before the saddle."]}, "run_times": ["search for the step's paths with the learned potential PET-MAD and D3(BJ) (90 atoms): 4,911 s on 16 vCPUs (AMD EPYC).", "first guesses at the step's saddles with the learned potential PET-MAD and D3(BJ) (90 atoms): 323 s on 16 vCPUs (Intel Xeon).", "searches for saddles and their ends with a learned potential, and not DFT, 3 runs (90 atoms): 37 to 535 s each on one shared H100.", "turning groups about their bonds, with no energies: 3 s on 4 vCPUs (AMD EPYC).", "relaxations with a learned potential, and not DFT, 2 runs (90 atoms): 47 to 50 s each on one shared H100.", "checks of the proposed structures with the learned potential PET-MAD and D3(BJ), 2 runs (90 atoms): 24 to 366 s each on 8 vCPUs (AMD EPYC).", "r²SCAN+rVV10 relaxation in our DFT code, with the learned potential PET-MAD choosing the steps, 2 runs (64 atoms): 92 to 502 s each on 16 vCPUs (AMD EPYC).", "r²SCAN+rVV10 single point in our DFT code, with a search for lower electronic states, 2 runs (64 atoms): 889 to 6,456 s each on 16 vCPUs (AMD EPYC, Intel Xeon).", "r²SCAN+rVV10 relaxation of a molecule in our DFT code, with the learned potential PET-MAD choosing the steps (26 atoms): 58 s on 8 vCPUs (AMD EPYC).", "r²SCAN+rVV10 single point of a molecule in our DFT code, with a search for lower electronic states (26 atoms): 50 s on 8 vCPUs (AMD EPYC).", "r²SCAN+rVV10 search for saddles and their ends in our DFT code, with the learned potential PET-MAD choosing the steps (90 atoms): 11,004 s on 32 vCPUs (Intel Xeon).", "r²SCAN+rVV10 single point in our DFT code, with a search for lower electronic states, 9 runs (90 atoms): 291 to 813 s each on 32 vCPUs (AMD EPYC, AMD EPYC 9755, Intel Xeon).", "r²SCAN+rVV10 relaxation in our DFT code, with the learned potential PET-MAD choosing the steps, 6 runs (90 atoms): 392 to 3,245 s each on 32 vCPUs (AMD EPYC, Intel Xeon).", "search for the lowest product with the learned potential PET-MAD and D3(BJ) (90 atoms): 532 s on 16 vCPUs (AMD EPYC).", "rev-vdW-DF2 single point of a molecule in our DFT code, with a search for lower electronic states (26 atoms): 46 s on 8 vCPUs (AMD EPYC).", "RPBE single point of a molecule in our DFT code, with a search for lower electronic states (26 atoms): 22 s on 8 vCPUs (AMD EPYC).", "rev-vdW-DF2 single point in our DFT code, with a search for lower electronic states (64 atoms): 515 s on 16 vCPUs (Intel Xeon).", "RPBE single point in our DFT code, with a search for lower electronic states (64 atoms): 409 s on 16 vCPUs (Intel Xeon).", "rev-vdW-DF2 single points on 3 structures in our DFT code, with a search for lower electronic states (90 atoms): 594 s on 32 vCPUs (AMD EPYC).", "RPBE single points on 3 structures in our DFT code, with a search for lower electronic states (90 atoms): 890 s on 32 vCPUs (Intel Xeon).", "r²SCAN+rVV10 force constants by finite differences in our DFT code, 3 runs (90 atoms): 1,740 to 2,170 s each on 32 vCPUs (AMD EPYC).", "r²SCAN+rVV10 force constants by finite differences in our DFT code (26 atoms): 620 s on 8 vCPUs (AMD EPYC 9755).", "r²SCAN+rVV10 force constants by finite differences in our DFT code (64 atoms): 785 s on 16 vCPUs (AMD EPYC)."]}